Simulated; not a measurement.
{"material": "amorphous La₅₅Al₄₀Ta₅ oxide", "family": "amorphous high-κ oxides", "design": {"base": "La", "second": "Ta", "second_percent": 5, "third": "Al", "third_percent": 40, "fourth": null, "fourth_percent": 0, "nitrogen": 0}, "nominal_atomic_percent": {"Al": 15.69, "La": 21.57, "O": 60.78, "Ta": 1.96}, "method": "One cell of this glass, which learned potentials quenched from the melt and DFT then relaxed. One cell's values scatter about the glass's. Springs kept the hot anions from pairing. So fast a quench leaves more disorder than a real glass has, and the composition may really crystallise or unmix. VASP then calculated the cells in r²SCAN+rVV10 at one k-point, without spin. A learned potential proposes how the ions follow a strain or a field, and directions in which it slides are pinned. That can leave one cell's modulus a fifth too high. The moduli are Voigt's averages, an upper bound. Neighbours are counted within 1.32 times the cation's usual distance to its three nearest anions, and their means are over the cations. The mean bond length averages each kind of bond's median. The formation energy is from the elements' crystals and molecules, with no correction. The electrons' responses are plain r²SCAN's. The spectrum is of independent electrons on a finer mesh, with the empty bands raised by HSE06's shift. Tauc's line is fitted where α is 30,000 to 200,000 per cm, and no gap is given where it ends well below the cells' lowest transitions. The index is at 633 nm, from ε∞ in a finite field, with that spectrum's dispersion.", "check_against_measurements": {"summary": "Against measurements on dense films and bulk glasses of oxides and oxynitrides, this method's mean error, and its root-mean-square error in a change, were: density 1% low and 5% (45 cases); Young's modulus 18% low and 21% (29 cases); index 1% high and 3% (34 cases); dielectric constant κ 3% low and 37% (76 cases); Tauc gap 13% low and 23% (31 cases, and 1 with no value). Over amorphous materials of all sorts, they were 1% high and 2% for 50 bond lengths, and 1% high and 13% for 53 coordination numbers. No formation energy or thermal conductivity was compared.", "properties": {"density": {"bar": "met", "least_change_taken_as_resolved": "12%"}, "Young's modulus": {"bar": "missed, with an error in a change of 21% (23% among films), against a bar of 11% and 64% for predicting no change", "least_change_taken_as_resolved": "26%"}, "refractive index": {"bar": "missed, with an error in a change of 4.1% among films, against a bar of 3.5% and 19% for predicting no change", "least_change_taken_as_resolved": "7%"}, "dielectric constant κ": {"bar": "missed, with an error in a change of 37% (45% among films), against a bar of 15% and 90% for predicting no change", "least_change_taken_as_resolved": "57%"}, "Tauc gap": {"bar": "missed, with an error in a change of 23%, against a bar of 9% and 39% for predicting no change", "least_change_taken_as_resolved": "26%"}, "mean bond length": {"bar": "missed, with an error in a change of 2.7% among films, against a bar of 2% and 22% for predicting no change", "least_change_taken_as_resolved": "4%"}, "mean coordination number": {"bar": "missed, with an error in a change of 13% (15% among films), against a bar of 10% and 69% for predicting no change", "least_change_taken_as_resolved": "17%"}}}, "known_limit": "In the comparison with measurements, five of nine films with much La or Zr had a calculated κ of 1.6 to 1.8 times the measured one, though two of LaLuO₃ had a third too little. So a rise in κ that comes from adding either may not be real.", "atoms_in_the_cell": {"Al": 16, "La": 22, "O": 62, "Ta": 2}, "density_g_per_cm3": 5.337, "youngs_modulus_gpa": 85.19, "mean_coordination": 5.8, "mean_bond_length_angstrom": 2.275, "formation_energy_ev_per_atom": -3.524, "static_dielectric_constant": 18.756, "refractive_index": 1.927, "tauc_gap_ev": 5.412, "bulk_modulus_gpa": 88.679, "shear_modulus_gpa": 31.79, "electronic_dielectric_constant": 3.615, "hse06_gap_between_levels_at_gamma_ev": 5.195, "failures": [], "structure_from_the_learned_potential": {"cubic_cell_side_angstrom": 11.477, "positions_angstrom": {"Al": [[10.743, 8.927, 2.733], [9.082, 11.11, 9.648], [0.914, 8.018, 10.079], [4.053, 9.112, 3.747], [3.949, 5.141, 3.581], [5.57, 6.494, 9.633], [5.055, 8.687, 0.599], [2.737, 6.52, 8.318], [1.322, 1.837, 0.893], [7.221, 8.928, 8.447], [0.471, 11.094, 10.221], [8.605, 2.113, 4.399], [8.439, 9.072, 0.663], [1.959, 0.645, 7.966], [4.096, 1.358, 6.362], [3.042, 2.036, 3.594]], "La": [[10.889, 9.407, 7.477], [5.992, 3.004, 1.57], [0.399, 4.032, 10.344], [1.995, 9.861, 1.43], [7.339, 0.04, 6.969], [9.24, 6.193, 8.901], [1.607, 7.295, 4.929], [0.577, 0.231, 4.561], [3.924, 3.239, 9.476], [5.754, 7.066, 6.127], [1.908, 3.786, 6.146], [3.732, 9.598, 9.123], [7.887, 3.399, 10.268], [2.902, 6.214, 0.878], [10.432, 1.921, 7.376], [8.351, 9.364, 4.586], [11.146, 3.77, 3.181], [6.467, 3.635, 5.923], [9.791, 0.694, 1.391], [6.333, 0.089, 11.024], [9.416, 6.025, 5.153], [7.128, 6.459, 1.908]], "O": [[2.772, 1.369, 5.204], [2.477, 5.968, 6.696], [5.478, 10.149, 3.957], [0.106, 7.941, 1.556], [9.658, 5.913, 2.401], [11.208, 2.59, 0.909], [10.163, 7.231, 7.18], [5.752, 4.766, 9.464], [1.511, 2.349, 8.195], [10.62, 0.441, 9.442], [6.936, 2.432, 3.725], [8.999, 7.5, 0.158], [1.992, 11.174, 9.438], [4.403, 7.18, 8.437], [10.675, 8.403, 4.424], [0.645, 5.259, 1.024], [5.534, 2.203, 10.775], [4.372, 10.125, 11.325], [9.088, 9.331, 2.269], [8.808, 9.646, 8.718], [2.323, 2.806, 11.324], [10.008, 1.53, 3.473], [7.966, 0.89, 9.107], [2.434, 9.834, 3.712], [11.346, 6.642, 10.246], [8.693, 10.58, 11.271], [5.619, 1.019, 5.631], [0.827, 0.22, 0.327], [0.14, 2.446, 5.444], [3.97, 8.018, 5.089], [8.103, 1.941, 0.395], [7.646, 5.46, 6.706], [10.02, 3.837, 8.692], [1.69, 1.554, 2.605], [6.055, 10.113, 8.992], [9.085, 3.879, 4.348], [2.516, 5.276, 9.572], [4.523, 1.472, 2.948], [4.116, 8.45, 2.064], [2.666, 6.301, 3.211], [6.629, 0.298, 1.874], [5.186, 5.202, 4.808], [4.782, 5.078, 2.028], [7.054, 7.318, 9.073], [2.949, 3.728, 3.913], [6.743, 8.845, 0.917], [11.4, 9.455, 10.05], [7.188, 4.676, 0.65], [7.075, 9.022, 6.673], [7.472, 7.233, 4.211], [8.353, 2.069, 6.209], [4.288, 2.992, 7.021], [9.58, 10.821, 6.279], [0.798, 11.342, 6.91], [2.264, 8.209, 11.177], [3.674, 0.283, 7.654], [1.75, 8.014, 8.496], [11.447, 10.52, 2.608], [9.743, 4.921, 11.161], [7.824, 0.166, 4.389], [0.302, 5.335, 4.849], [5.001, 7.143, 11.191]], "Ta": [[6.073, 0.45, 3.635], [10.505, 6.318, 0.768]]}}, "structure_relaxed_by_dft": {"cubic_cell_side_angstrom": 11.463, "positions_angstrom": {"Al": [[10.731, 8.915, 2.733], [9.076, 11.121, 9.638], [0.914, 8.007, 10.06], [4.052, 9.1, 3.755], [3.939, 5.132, 3.573], [5.577, 6.487, 9.621], [5.037, 8.68, 0.595], [2.742, 6.518, 8.312], [1.327, 1.828, 0.883], [7.221, 8.919, 8.439], [0.469, 11.071, 10.215], [8.598, 2.1, 4.392], [8.425, 9.059, 0.653], [1.952, 0.636, 7.966], [4.095, 1.348, 6.359], [3.023, 2.04, 3.594]], "La": [[10.869, 9.387, 7.46], [5.977, 2.989, 1.564], [0.396, 4.026, 10.334], [1.997, 9.844, 1.436], [7.331, 0.037, 6.966], [9.23, 6.179, 8.879], [1.592, 7.274, 4.921], [0.561, 0.224, 4.562], [3.924, 3.243, 9.466], [5.763, 7.055, 6.115], [1.902, 3.775, 6.152], [3.724, 9.59, 9.104], [7.903, 3.402, 10.282], [2.883, 6.199, 0.864], [10.403, 1.929, 7.376], [8.33, 9.363, 4.57], [11.143, 3.757, 3.164], [6.464, 3.626, 5.93], [9.791, 0.686, 1.385], [6.323, 0.08, 11.012], [9.4, 6.012, 5.132], [7.055, 6.462, 1.91]], "O": [[2.77, 1.37, 5.203], [2.458, 5.947, 6.7], [5.486, 10.129, 3.958], [0.107, 7.928, 1.553], [9.637, 5.907, 2.407], [11.194, 2.576, 0.863], [10.165, 7.21, 7.161], [5.779, 4.759, 9.438], [1.503, 2.345, 8.19], [10.615, 0.466, 9.456], [6.928, 2.432, 3.719], [8.995, 7.496, 0.138], [1.989, 11.157, 9.436], [4.409, 7.176, 8.422], [10.681, 8.417, 4.433], [0.641, 5.246, 1.037], [5.507, 2.197, 10.778], [4.35, 10.118, 11.309], [9.074, 9.304, 2.263], [8.794, 9.669, 8.692], [2.336, 2.805, 11.312], [10.002, 1.525, 3.465], [7.974, 0.922, 9.074], [2.432, 9.825, 3.706], [11.346, 6.623, 10.234], [8.68, 10.568, 11.25], [5.616, 1.008, 5.624], [0.835, 0.207, 0.335], [0.133, 2.445, 5.446], [3.965, 8.012, 5.103], [8.09, 1.92, 0.399], [7.64, 5.451, 6.7], [10.009, 3.841, 8.666], [1.667, 1.572, 2.604], [6.047, 10.103, 8.968], [9.081, 3.869, 4.347], [2.535, 5.281, 9.581], [4.509, 1.48, 2.955], [4.128, 8.433, 2.074], [2.667, 6.302, 3.206], [6.598, 0.298, 1.859], [5.184, 5.188, 4.791], [4.766, 5.058, 2.014], [7.061, 7.315, 9.075], [2.918, 3.734, 3.912], [6.727, 8.853, 0.895], [11.376, 9.438, 10.027], [7.197, 4.67, 0.688], [7.091, 9.003, 6.663], [7.441, 7.234, 4.2], [8.341, 2.069, 6.202], [4.3, 2.977, 7.028], [9.578, 10.829, 6.257], [0.806, 11.302, 6.908], [2.269, 8.2, 11.156], [3.667, 0.285, 7.655], [1.751, 8.007, 8.476], [11.423, 10.511, 2.606], [9.726, 4.914, 11.139], [7.83, 0.18, 4.365], [0.291, 5.319, 4.839], [5.002, 7.127, 11.182]], "Ta": [[6.061, 0.455, 3.63], [10.485, 6.321, 0.775]]}}, "run_times": ["melt and quench on the learned potential PET-MAD-S 1.6, 6 runs (102 atoms): 4,656 to 5,280 s each on 4 vCPUs (AMD EPYC, Intel Xeon).", "r²SCAN+rVV10 relaxation in VASP, 6 runs (102 atoms): 448 to 593 s each on 16 vCPUs (AMD EPYC, Intel Xeon).", "r²SCAN response to a field in VASP, 4 runs (102 atoms): 1,648 to 3,226 s each on 16 vCPUs (AMD EPYC, Intel Xeon).", "r²SCAN+rVV10 force constants in VASP, 4 runs (102 atoms): 711 to 1,425 s each on 16 vCPUs (AMD EPYC, Intel Xeon).", "r²SCAN+rVV10 elastic constants in VASP, 5 runs (102 atoms): 1,350 to 2,717 s each on 16 vCPUs (AMD EPYC, Intel Xeon).", "HSE06 levels in VASP, 4 runs (102 atoms): 279 to 649 s each on 16 vCPUs (AMD EPYC, Intel Xeon).", "r²SCAN optical spectrum in VASP, 4 runs (102 atoms): 865 to 1,693 s each on 16 vCPUs (AMD EPYC, Intel Xeon).", "r²SCAN+rVV10 elastic constants in VASP, with no result: 1,499 s on 16 vCPUs (Intel Xeon)."]}